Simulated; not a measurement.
{"formula": "Mg5TiZn6", "space_group": "Cmmm", "property": "surface energy and work function", "of": {"face": "(0 0 1)", "termination": "half a plane of Mg, with 3 Zn at 1.70 Å beneath it as cut"}, "method": {"name": "r²SCAN on a slab", "program": "dft", "known_error": "In our r²SCAN tests, work functions were 0.2 eV too low on average and up to 0.7 (37 faces of 16 crystals), and five elements' mean surface energies within 21% of measurement; compounds' are untested."}, "notes": ["The surface stress is rough: in our test on one face of a metal, it went from 0.8 to 1.9 N/m with the mesh and the thickness.", "The cut leaves half of one plane on each side, and a face that ends in a whole plane can have very different values.", "The cut breaks 39.2 Mg–Zn (2.79 to 2.87 Å), 13.1 Mg–Mg (3.10 to 3.31 Å) and 3.3 Zn–Zn (3.32 Å) bonds per nm², for the two new faces together.", "The slab is bare and stoichiometric. A learned potential (PET-OMat) chose its cut and starting positions, from which r²SCAN relaxed it. A reconstruction may have been missed, and no other thickness was tried."], "structure": {"cell": {"a": 4.485, "b": 13.635, "c": 6.608}, "sites": [["Mg", "2a", 0, 0, 0], ["Mg", "4i", 0, 0.3285, 0], ["Mg", "4j", 0, 0.336, 0.5], ["Ti", "2d", 0, 0, 0.5], ["Zn", "4l", 0, 0.5, 0.2515], ["Zn", "8n", 0, 0.1621, 0.2603]], "relaxed_in": "r²SCAN", "starting_structure": "a calculated one from the Alexandria database", "slab": {"atoms": 48, "thickness_A": 13.2, "surface_cell": {"a": 4.49, "b": 13.63, "gamma": 90.0}}}, "values": {"surface_energy_J_per_m2": 1.07, "work_function_eV": 3.57, "tensile_surface_stress_averaged_over_directions_N_per_m": 1.6, "outer_atoms_move_out_from_slab_middle_A": {"Mg": -0.06}}, "ground_state": {"method": "r²SCAN", "program": "dft", "energy_above_hull_meV_per_atom": 64, "magnetic_order": "none"}, "notes_on_the_results": {"notes": ["Another cut of this face gives 1.02 J/m², as the mean of its two sides."]}, "run_times": {"this_property": ["The learned potential PET-OMat, first guess at the structure, which DFT may not use (12 atoms): 6 s on 4 vCPUs (AMD EPYC).", "The learned potential PET-OMat, screening and relaxations of candidate slabs, 3 runs (at most 96 atoms): from 46 s (1 face) to 6.6 min (14 faces) on 16 vCPUs (AMD EPYC), summing to 9.1 min.", "r²SCAN relaxation in a fixed cell, 4 runs (cell with vacuum): from 16 s (24 atoms, 54 k-points, 5 steps) to 1.9 min (24 atoms, 81 k-points, 4 steps) on 16 vCPUs, summing to 4.3 min.", "r²SCAN single point, 8 runs: from 16 s (12 atoms, 1,040 k-points) to 1.9 min (60 atoms, 36 k-points, cell with vacuum) on 16 vCPUs, summing to 7.9 min.", "Together these used 5.7 vCPU-hours.", "These runs were for 4 cuts of its faces together."]}}